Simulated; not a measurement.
{"material": "P-3m1 Ca(OH)₂(0001) on Fm-3m Rh(111)", "what": "A dielectric film's permittivity, and the inverse capacitance of its ideal interface, calculated in r²SCAN+rVV10", "check_against_measurements": "The interface capacitance from this method failed its check against measurements, so it is only an ideal, abrupt interface's and shouldn't be taken for a real device's. On six measured capacitors it did worse than guessing, being about 60 m²/F too low for two of amorphous Al₂O₃, for which sapphire stood in, and from 7 too low to 9 too high for the others. The permittivities were far better than guessing, but also missed the bars that were set beforehand: the static one through a few crystals with soft modes, and the electronic one narrowly.", "cell": {"method": "Both lattices are from r²SCAN+rVV10 in VASP, and the electrode is strained to fit the film. This is the pair's smallest fit, whose faces needn't be those that would grow. The learned potential PET-MAD, with D3's dispersion, relaxed 32 placings and chose the endings and how the two lie. r²SCAN+rVV10 in our DFT code then relaxed the stack to 0.01 eV/Å, within any symmetry that it nearly had, and with the electrode's last 3 Å held where that potential left it. The DFT runs have no spin. It wasn't searched for unstable modes, and nothing tests whether the two would react.", "film": {"bulk_lattice_lengths_A": [3.573, 3.573, 4.729], "atoms": 100, "thickness_between_outer_atoms_A": 23.2, "plane_at_the_interface_before_relaxing": "4 H"}, "electrode": {"bulk_lattice_lengths_A": [3.795, 3.795, 3.795], "atoms": 35, "thickness_between_outer_atoms_A": 8.6, "plane_at_the_interface_before_relaxing": "7 Rh", "strain_in_the_plane": "+0.7% and +0.7%"}, "shortest_distance_across": "2.36 Å, from the electrode's Rh to the film's H"}, "definitions": "The permittivity is along the film's normal. For a film of thickness t, 1/C per area is t/(ε ε₀) plus this one interface's inverse capacitance, and a capacitor's other interface adds its own. t counts from where the film would begin if all its atoms had the density of its middle, and each Å by which that plane is moved into the film adds 11.29/ε m²/F. A negative value only means that the film acts thinner than t. The added oxide thickness is the same quantity in Å of SiO₂. The electrode's imperfect screening is included. A small part of that, the Fermi level's rise within its bands, was worked out from its levels outside the program. Here t counts from 1.60 Å above the electrode's highest atom. Our DFT code's own output counts t from the input's dielectric_boundary, midway between the two sides, and lacks that small part, so it prints another value.", "with_relaxed_ions": {"method": "r²SCAN+rVV10, on 4×4 k-points with 0.15 eV of Gaussian smearing. A charged sheet over the film draws in 3×10¹² electrons per cm², and the values come from a straight line through the potential's change in the film. The ions relax in its field, at 0 K, with the film free along its normal and in shear but clamped in its plane. Constant forces cancel those that the first relaxation left.", "program": "Our DFT code (PAW, 500 eV)", "known_error": "The permittivity was a median of 4% from measurements at room temperature, on 39 crystals, but four of the five measured above 30 came out 18 to 110% too high. The inverse capacitance failed its check, and in trials on about 40 stacks a thicker film, a tighter relaxation or an electrode's finer k-mesh moved it by up to 0.8 m²/F, but for one that then fell into another structure.", "warnings": ["Some of these results are doubtful; see the notes after them."], "errors_from_the_lines_bend_and_any_leak_alone": {"permittivity": 0.007, "inverse_capacitance_m2_per_F": 0.06}, "static_permittivity": 4.3, "inverse_interface_capacitance_m2_per_F": -9.0, "added_oxide_thickness_A": -3.1, "notes_on_the_results": {"warnings": ["Relaxing the ions changes the inverse capacitance by 8 m²/F. So large a step can come from a soft shift of the whole film, which depends on this cell's own bonding."]}}, "with_frozen_ions": {"method": "r²SCAN+rVV10, on 4×4 k-points with 0.15 eV of Gaussian smearing. A charged sheet over the film draws in 3×10¹² electrons per cm², and the values come from a straight line through the potential's change in the film. The ions are frozen.", "program": "Our DFT code (PAW, 500 eV)", "known_error": "The permittivity was 5% too high on average, against 36 measured crystals. This inverse capacitance wasn't compared with measurements. A k-mesh twice as fine moved it by up to 0.3 m²/F on ten electrodes. VASP repeated it within 0.5 on five of the six stacks that had a value in both codes.", "errors_from_the_lines_bend_and_any_leak_alone": {"permittivity": 0.0009, "inverse_capacitance_m2_per_F": 0.02}, "electronic_permittivity": 2.49, "inverse_interface_capacitance_m2_per_F": -0.8, "added_oxide_thickness_A": -0.3}, "bulk_crystal": {"method": "The dielectric response of the film's bulk crystal in r²SCAN+rVV10, along the film's normal, at 0 K and in a fixed cell", "program": "our DFT code", "known_error": "Against measurements, the electronic value was 5% too high on average (41 crystals). The static one was a median of 5% off (43), but up to 60% too high where a mode is soft, and over three times too high in rutile.", "warnings": ["Some of these results are doubtful; see the notes after them."], "pressure_at_this_lattice_GPa": 0.1, "static_permittivity": 4.34, "electronic_permittivity": 2.49, "notes_on_the_results": {"warnings": ["The static dielectric tensor may be off by 0.2% because a polar mode is soft. Rerun with .accuracy('high') and without any SCF tolerance, then compare the two tensors."]}}, "structure": {"about": "As relaxed above. The first 100 atoms are the film's.", "cell_in_the_plane_A": [[7.145, 0.0], [-3.573, 6.188]], "symbols": "H O Ca O H H O Ca O H H O Ca O H H O Ca O H H O Ca O H H O Ca O H H O Ca O H H O Ca O H H O Ca O H H O Ca O H H O Ca O H H O Ca O H H O Ca O H H O Ca O H H O Ca O H H O Ca O H H O Ca O H H O Ca O H H O Ca O H H O Ca O H Rh Rh Rh Rh Rh Rh Rh Rh Rh Rh Rh Rh Rh Rh Rh Rh Rh Rh Rh Rh Rh Rh Rh Rh Rh Rh Rh Rh Rh Rh Rh Rh Rh Rh Rh", "positions_A": "1.79 1.03 39.75; 1.79 1.03 38.79; -3.57 6.19 37.66; 0.00 2.06 36.52; 0.00 2.06 35.55; 1.79 1.03 35.00; 1.79 1.03 34.04; 0.00 0.00 32.90; 0.00 2.06 31.75; 0.00 2.06 30.79; 1.79 1.03 30.24; 1.79 1.03 29.28; 0.00 0.00 28.14; 0.00 2.06 26.99; 0.00 2.06 26.03; 1.79 1.03 25.48; 1.79 1.03 24.52; 0.00 0.00 23.38; 0.00 2.06 22.24; 0.01 2.08 21.27; 1.79 1.03 20.67; 1.79 1.03 19.70; -0.01 0.02 18.57; -0.05 2.09 17.50; -0.19 2.50 16.63; 0.00 4.12 39.75; 0.00 4.12 38.79; -1.79 3.09 37.66; -1.79 5.16 36.52; -1.79 5.16 35.55; 0.00 4.12 35.00; 0.00 4.12 34.04; -1.79 3.09 32.90; -1.79 5.16 31.75; -1.79 5.16 30.79; 0.00 4.12 30.24; 0.00 4.12 29.28; -1.79 3.09 28.14; -1.79 5.16 26.99; -1.79 5.16 26.03; 0.00 4.13 25.48; 0.00 4.13 24.52; -1.79 3.09 23.38; -1.79 5.16 22.24; -1.80 5.15 21.27; 0.08 4.18 20.74; 0.04 4.14 19.78; -1.79 3.09 18.78; -1.79 5.10 17.50; -2.07 4.77 16.63; 5.36 1.03 39.75; 5.36 1.03 38.79; 0.00 6.19 37.66; 3.57 2.06 36.52; 3.57 2.06 35.55; 5.36 1.03 35.00; 5.36 1.03 34.04; 3.57 0.00 32.90; 3.57 2.06 31.75; 3.57 2.06 30.79; 5.36 1.03 30.24; 5.36 1.03 29.28; 3.57 0.00 28.14; 3.57 2.06 26.99; 3.57 2.06 26.03; 5.36 1.03 25.48; 5.36 1.03 24.52; 3.57 0.00 23.38; 3.57 2.06 22.24; 3.58 2.05 21.27; 5.37 0.93 20.74; 5.35 0.99 19.78; -0.01 6.17 18.57; 3.62 2.09 17.50; 4.04 2.01 16.63; 3.57 4.12 39.75; 3.57 4.12 38.79; 1.79 3.09 37.66; 1.79 5.16 36.52; 1.79 5.16 35.55; 3.57 4.12 35.00; 3.57 4.12 34.04; 1.79 3.09 32.90; 1.79 5.16 31.75; 1.79 5.16 30.79; 3.57 4.12 30.24; 3.57 4.12 29.28; 1.79 3.09 28.14; 1.79 5.16 26.99; 1.79 5.16 26.03; 3.57 4.12 25.48; 3.57 4.12 24.52; 1.78 3.09 23.38; 1.79 5.16 22.23; 1.79 5.16 21.26; 3.48 4.16 20.74; 3.54 4.15 19.78; 1.80 3.09 18.57; 1.79 5.16 17.49; 1.79 5.16 16.51; 1.79 5.16 6.00; 4.85 0.44 8.13; 0.25 5.45 10.30; 1.79 5.16 12.46; 4.85 0.45 14.60; -0.77 4.27 6.00; -1.28 5.75 8.13; -2.30 4.57 10.30; -0.77 4.28 12.47; -1.27 5.75 14.63; 1.27 2.50 6.00; 0.76 3.98 8.13; -0.26 2.80 10.30; 1.28 2.50 12.48; 0.76 3.98 14.60; 3.83 3.39 6.00; 3.32 4.86 8.13; 2.30 3.68 10.30; 3.82 3.38 12.47; 3.32 4.86 14.60; 5.87 1.62 6.00; 5.36 3.09 8.13; 4.34 1.91 10.30; 5.87 1.62 12.47; 5.36 3.09 14.60; -2.81 6.04 6.00; 0.25 1.33 8.13; 6.38 0.15 10.30; -2.81 6.04 12.48; 0.25 1.32 14.63; 3.32 0.74 6.00; 2.81 2.21 8.13; 1.79 1.03 10.31; 3.31 0.74 12.48; 2.80 2.21 14.63"}, "run_times": ["structure search with the learned potential PET-MAD and D3 (135 atoms): 505 s on 16 vCPUs (AMD EPYC).", "r²SCAN+rVV10 relaxation of the stack in our DFT code (135 atoms): 184 s on 16 vCPUs (AMD EPYC).", "r²SCAN+rVV10 gating of the stack with frozen ions in our DFT code (135 atoms): 284 s on 16 vCPUs (AMD EPYC).", "r²SCAN+rVV10 gating of the stack with relaxed ions in our DFT code (135 atoms): 838 s on 16 vCPUs (AMD EPYC).", "r²SCAN+rVV10 dielectric response of the bulk crystal in our DFT code (5 atoms): 19 s on 16 vCPUs (AMD EPYC)."]}